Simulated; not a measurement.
{"formula": "YTa6C3S6", "space_group": "C2/m", "property": "electric field gradients and quadrupole couplings", "method": {"name": "r²SCAN", "program": "dft", "known_error": "In our tests on 74 crystals, 83 quadrupole couplings of various elements lay typically 10% from the measured ones, and within 25% four times in five, though small ones can be far off."}, "notes": ["The gradients are for atoms at rest. Vzz is the tensor's principal value of largest size. A coupling is the size of eQVzz/h, for the isotope's tabulated quadrupole moment Q (Stone, IAEA, INDC(NDS)-0833, 2021). A site's number counts its element's sites in the structure's order.", "Spin–orbit coupling is left out, which can move the gradients at and beside Ta. In our tests it moved some heavy elements' by next to nothing, and Bi's in Bi₂Se₃ by over half."], "caution": "Some of these results are doubtful; see the notes after them.", "structure": {"cell": {"a": 5.779, "b": 10.008, "c": 9.464, "beta": 101.73}, "sites": [["Y", "2a", 0, 0, 0], ["Ta", "4i", 0.1272, 0, 0.3808], ["Ta", "8j", 0.1267, 0.3333, 0.3801], ["C", "2d", 0, 0.5, 0.5], ["C", "4h", 0, 0.1671, 0.5], ["S", "4i", 0.2709, 0, 0.7985], ["S", "8j", 0.2362, 0.169, 0.2016]], "relaxed_in": "r²SCAN", "starting_structure": "a guess, made by putting other elements into another crystal's structure, and relaxing or resizing it with learned potentials"}, "values": {"sites": {"Y": {"Vzz_1e21_V_per_m2": -8.08, "asymmetry": 0.01}, "Ta1": {"Vzz_1e21_V_per_m2": -2.77, "asymmetry": 0.0, "isotope": "181Ta", "quadrupole_coupling_size_MHz": 212, "highest_NQR_line_MHz": 45.5}, "Ta2": {"Vzz_1e21_V_per_m2": -2.71, "asymmetry": 0.01, "isotope": "181Ta", "quadrupole_coupling_size_MHz": 208, "highest_NQR_line_MHz": 44.5}, "C1": {"Vzz_1e21_V_per_m2": 0.27, "asymmetry": 0.13}, "C2": {"Vzz_1e21_V_per_m2": 0.27, "asymmetry": 0.02}, "S1": {"Vzz_1e21_V_per_m2": -1.57, "asymmetry": 0.8, "Vzz_axis": "along b", "isotope": "33S", "quadrupole_coupling_size_MHz": 2.64, "highest_NQR_line_MHz": 1.45}, "S2": {"Vzz_1e21_V_per_m2": -1.52, "asymmetry": 0.73, "Vzz_axis": "at 49° to its shortest bond (to Ta)", "isotope": "33S", "quadrupole_coupling_size_MHz": 2.55, "highest_NQR_line_MHz": 1.38}}}, "ground_state": {"method": "r²SCAN", "program": "dft", "energy_above_hull_meV_per_atom": 9, "magnetic_order": "none"}, "notes_on_the_results": {"notes": ["By Löwdin's projections, S1's p orbital along the axis of Vzz holds 1.56 electrons, and the two across it 1.55 each on average; S2's p orbital along the axis of Vzz holds 1.56 electrons, and the two across it 1.55 each on average. These counts move charge from anions to cations, so they compare only between sites with like neighbours, and to about 0.03 electron. In our tests an imbalance of under 0.2 electron followed the gradient poorly.", "At Y, Ta1, Ta2, C1 and C2, a coarser mesh of k-points may change the gradient by up to a quarter, or by 0.04 × 10²¹ V/m² where it is small."]}, "run_times": {"this_property": ["r²SCAN single point with electric field gradients, 2 runs (16 atoms): 15 s (336 k-points) and 26 s (768 k-points) on 16 vCPUs (AMD EPYC).", "r²SCAN single point (16 atoms, 336 k-points): 17 s on 16 vCPUs (AMD EPYC).", "Together these used 15 vCPU-minutes."]}}